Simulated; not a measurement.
{"formula": "Ge3N4", "space_group": "P6_3/m", "property": "band gap under pressure", "method": {"name": "r²SCAN, from cells of slightly less and more volume with the shape and atoms relaxed, at 0 K", "program": "dft", "known_error": "In our tests of r²SCAN on nine mostly stiff crystals without moments, the gap's dE/d ln V was on average 1.0 eV from the measured one and its dE/dP 7 meV per GPa, though a soft crystal's error per GPa can be many times that."}, "notes": ["The remaining notes are on the crystal's structure and ground state.", "The gap in r²SCAN is typically 20 to 30% too narrow, by our tests."], "values": {"gap_slope_with_pressure_meV_per_GPa": 57.3, "gap_slope_with_log_volume_eV": -11.4, "least_direct_gap_slope_with_log_volume_eV": -11.4, "hydrostatic_bulk_modulus_GPa": 199}, "measured": ["Measured: bulk modulus 218 GPa (β)."], "structure": {"cell": {"a": 8.043, "c": 3.08}, "sites": [["Ge", "6h", 0.1713, 0.4063, 0.25], ["N", "2c", "1/3", "2/3", 0.25], ["N", "6h", 0.3306, 0.3028, 0.25]], "relaxed_in": "r²SCAN", "starting_structure": "a calculated one from the Materials Project"}, "ground_state": {"method": "r²SCAN", "program": "dft", "energy_above_hull_meV_per_atom": 0, "band_gap_eV": 2.67, "magnetic_order": "none"}, "notes_on_the_results": {"notes": ["With 2% less and more volume (steps of 0.02 in ln V), and the shape and atoms relaxed, the pressure changes by +4.13 and −3.82 GPa, which is a bulk modulus of 199 GPa. Each 1% of volume changes a by 0.35% and c by 0.30%.", "The r²SCAN gap changes by +225 meV when squeezed and by −230 meV when stretched, so dE/d ln V is −11.38 eV and dE/dP is 57.3 meV per GPa.", "The gap stays direct, so the least direct gap has nearly the same slope."]}, "run_times": {"this_property": ["r²SCAN relaxation in a fixed cell, 5 runs (14 atoms, 300 k-points): from 4 s (1 step) to 28 s (5 steps) on 16 vCPUs, summing to 74 s.", "r²SCAN single point with band energies, 3 runs (14 atoms, 72 k-points, bands at 36 k-points): 6 to 8 s each on 4 vCPUs (AMD EPYC), summing to 20 s.", "Together these used 21 vCPU-minutes."]}}